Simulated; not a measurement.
{"property": "adsorption energy beyond DFT", "adsorbate": "BCl3", "adsorbate_name": "boron trichloride", "adsorbate_formula": "BCl3", "surface": "α-quartz SiO₂(0001) with 9.7 geminal silanols per nm²", "series": ["Adsorption of chlorinating gases on α-quartz SiO₂(0001) with 9.7 geminal silanols per nm², changing the gas", "Adsorption of compounds of B on α-quartz SiO₂(0001) with 9.7 geminal silanols per nm², changing the ligands", "Adsorption of the compounds MCl3 on α-quartz SiO₂(0001) with 9.7 geminal silanols per nm², changing the central atom M", "Adsorption of BCl3 on hydroxylated SiO₂, changing its form and face", "Adsorption of BCl3 on α-quartz SiO₂(0001), changing how the surface is ended"], "definition": "The energy of the slab with one adsorbate, less those of the relaxed clean slab and the free adsorbate, so that a negative one means binding. It has no zero-point, thermal or spin–orbit term.", "slab": "The slab was cut from the bulk crystal, with five planes of Si. Its lowest layers are held at the bulk's places, and their cut bonds are capped with OH. Its top was annealed with the learned potential PET-MAD-S 1.6, and r²SCAN+rVV10 then chose among several forms. Its cell has 35 Si, 84 O and 28 H, and one adsorbate on one side, which is 0.70 per nm².", "structures": "A value beyond DFT is from single points on r²SCAN+rVV10's lattice and structures, and not at its own minimum. The structure with the adsorbate is the lowest found in which it stays whole, from poses that learned potentials proposed. Its B is bonded to 1 O of the surface. It accepts 1 hydrogen bond.", "methods": {"RPA": "Exact exchange and the RPA's correlation on PBEsol's orbitals, with PAW, cutoffs of 570 eV for the orbitals and 200 eV for the response, and the DFT code's own corrections for that cutoff and for the mesh. It takes the whole slab, without spin, in a cell 22 Å high, with the Γ point, and the free adsorbate in a box. rSE adds renormalised single excitations.", "CCSD(T)-corrected": "The slab's value in RPA+rSE, plus CCSD(T)'s less RPA+rSE's on the slab's atoms that lie round the adsorbate, which are cut alike from the clean slab. With H on their 15 cut bonds they make a cluster of 6 separate pieces, H4O4Si, 2 × H4O2Si, H4OSi, H4Si and H2O. CCSD(T) is MP2, extrapolated from triple- and quadruple-zeta sets with half of the counterpoise correction, plus its difference from MP2 in the smaller set, with frozen cores, frozen natural orbitals and a tolerance of 1 meV. The sets are correlation-consistent, with diffuse functions on Cl and O. The cluster's RPA is extrapolated like its MP2, and its functionals take the larger set.", "the functionals": "Plane-wave PAW DFT, with a dipole correction and Gaussian smearing of 0.01 eV, extrapolated to none. r²SCAN+rVV10 relaxed the slabs at a cutoff of 570 eV with the Γ point. rev-vdW-DF2, RPBE-D3, HSE06-D3 and ωB97M-V are self-consistent single points on those structures, at 510 eV (570 for ωB97M-V). D3 is the dftd3 library's, with zero damping for RPBE and Becke–Johnson damping for HSE06. The free adsorbate is in a box, at Γ. The DFT code's cutoffs are the middle of a smooth edge, and its single points have its search for lower electronic states. The slab's runs have no spin, and that with the adsorbate was tested for a magnetic state."}, "known_errors": {"beyond DFT": "This sort of face and adsorbate is unchecked against measurements. Against 14 measured energies of small molecules on hydroxylated silica, CCSD(T)-corrected erred by 0.43 eV (79%) on average, nearly all by binding too strongly, which missed our marks; r²SCAN+rVV10 erred by 0.51 eV (95%) in the same cases. All but one set a powder against the best site of one patch of glass, which is a hollow or a strained Si. In tests of convergence alone, a finer mesh or a higher response cutoff moved the RPA by 0.01 eV (1%) on average. A larger cluster moved the corrected value by 0.01 eV (1%). It also keeps the difference between RPA+rSE in plane waves and in Gaussians, which was 0.02 eV (2%) on average and 0.09 eV at most.", "the functionals": "Against 14 measured energies of small molecules on hydroxylated silica, r²SCAN+rVV10 failed our check. It missed them by 0.51 eV on average (95% of their mean), mostly binding too strongly, and changes between like cases by 0.30 eV (326%). The other methods' errors in the energies were 83% in rev-vdW-DF2, 78% in RPBE-D3, 101% in HSE06-D3 and 93% in ωB97M-V. All but one of those cases set a powder against the best site of a small patch of glass, which has deep hollows and strained Si. They leave out additions across a Si–O bond, by a rule made after the first results. On quartz, the one crystal, r²SCAN+rVV10's error was 5%. None of those adsorbates had B or Cl. In 76 adsorptions of molecules on silicon and, less often, its oxide and nitride, mostly weak ones, the mean differences from our values corrected to CCSD(T) were 8% (0.05 eV) for r²SCAN+rVV10, 10% for rev-vdW-DF2, 12% for ωB97M-V, 15% for RPBE-D3 and 17% for HSE06-D3. In 70 random cases, two searches that were at least as thorough as this one differed by over 0.05 eV in five (by up to 1.2 eV, or about 50%), and in a sixth only one of them found a minimum with the molecule whole. So a lower structure is missed in a few per cent or more. In 25 cases, 1.3 to 2 times the area moved the energy by 0.02 eV on average (1%), and 0.19 at most. In 27 cases on nine crystalline faces, a slab half as thick again moved it by 0.01 eV on average (1%) and 0.08 at most, but on rutile TiO₂(110) the thickness moved it by up to 0.3 eV (12%)."}, "adsorption_energy_eV": {"CCSD(T)-corrected": -0.62, "RPA+rSE": -0.6, "RPA": -0.51, "r²SCAN+rVV10": -0.7, "rev-vdW-DF2": -0.57, "RPBE-D3": -0.42, "HSE06-D3": -0.71, "ωB97M-V": -0.74}, "agreement": "All the methods agree on the sign.", "by_how_much_each_binds_more_than_that_CCSD(T)_value_percent": {"RPA+rSE": -3, "RPA": -18, "r²SCAN+rVV10": 13, "rev-vdW-DF2": -8, "RPBE-D3": -32, "HSE06-D3": 15, "ωB97M-V": 19}, "parts_of_RPA+rSE_eV": {"without_correlation": 0.32, "RPA_correlation": -0.83, "single_excitations": -0.09}, "the_cluster": {"adsorption_energy_on_it_alone_eV": {"r²SCAN+rVV10": -0.7, "ωB97M-V": -0.71, "Hartree–Fock": 0.09, "MP2": -0.72, "RPA": -0.53, "RPA+rSE": -0.62, "CCSD(T)": -0.64}, "the_slab's_CCSD(T)_value_with_r²SCAN+rVV10_in_place_of_RPA+rSE_eV": -0.64, "whole_counterpoise_correction_of_extrapolated_MP2_eV": 0.027, "largest_T1_diagnostic": 0.012, "structure": {"about": "In Å, with z along the outward normal. The cluster's last 15 H are its caps.", "adsorbate": ["B 0.00 0.00 0.00", "Cl -0.57 -1.53 0.79", "Cl -1.03 1.47 0.47", "Cl 1.79 0.34 0.22"], "cluster": ["O -0.08 -1.03 -3.91", "O 2.06 0.19 -3.06", "O -2.45 1.82 -3.07", "Si 0.90 -0.82 -2.64", "Si -0.07 4.15 -2.56", "Si 4.56 2.49 -2.53", "Si -2.79 -3.87 -2.57", "Si -3.67 0.89 -2.58", "O -0.21 -0.16 -1.53", "O 4.58 -1.36 -1.53", "O 3.66 3.41 -1.52", "H -1.20 -0.24 -1.75", "H 3.64 -1.56 -1.46", "H 2.71 3.19 -1.46", "O 0.62 2.89 -1.81", "O 5.31 1.25 -1.83", "O -2.85 -0.38 -1.96", "O 1.65 -2.09 -2.01", "H 0.13 2.48 -1.07", "H 4.90 0.39 -1.61", "H -3.26 -1.23 -1.69", "H 1.22 -2.92 -1.70", "H -0.70 -1.69 -4.20", "H 2.35 0.70 -3.83", "H -2.20 2.33 -3.85", "H -0.89 3.81 -3.76", "H 1.10 4.94 -3.03", "H -0.92 4.97 -1.66", "H 3.70 2.15 -3.69", "H 5.69 3.32 -3.02", "H -3.64 -4.19 -3.75", "H -1.65 -3.06 -3.04", "H -3.61 -3.03 -1.66", "H -2.12 -5.03 -1.92", "H -4.53 0.56 -3.75", "H -4.51 1.63 -1.61", "H 5.10 -1.89 -2.13"]}}, "run_times": ["r²SCAN+rVV10 and ωB97M-V on capped clusters or the free adsorbate, in a quadruple-zeta basis, in the DFT code (41 atoms): 13 s on one H200.", "r²SCAN+rVV10 and ωB97M-V on capped clusters or the free adsorbate, in a quadruple-zeta basis, in the DFT code (4 atoms): 3 s on 16 vCPUs (AMD EPYC).", "MP2 on capped clusters or the adsorbate, in triple- and quadruple-zeta bases, in the DFT code (41 atoms): 89 s on one H200.", "MP2 on capped clusters or the adsorbate, in triple- and quadruple-zeta bases, in the DFT code (4 atoms): 3 s on 16 vCPUs (AMD EPYC).", "the RPA on PBEsol's orbitals, for capped clusters or the adsorbate, in triple- and quadruple-zeta bases, in the DFT code (41 atoms): 90 s on one H200.", "the RPA on PBEsol's orbitals, for capped clusters or the adsorbate, in triple- and quadruple-zeta bases, in the DFT code (4 atoms): 10 s on 16 vCPUs (AMD EPYC).", "CCSD(T) on capped clusters or the free adsorbate, in a triple-zeta basis, in the DFT code (41 atoms): 32 s on one H200.", "CCSD(T) on capped clusters or the free adsorbate, in a triple-zeta basis, in the DFT code (4 atoms): 4 s on 16 vCPUs (AMD EPYC).", "the RPA on PBEsol's orbitals, in the DFT code, 2 runs (147 to 151 atoms): 59 to 60 s each on one H200.", "the RPA on PBEsol's orbitals, in the DFT code (4 atoms): 23 s on one H100."]}